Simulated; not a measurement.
{"series": "the step X–Y + HF → X–F + H–Y (X and Y are the bond's own atoms), at the bonds of one interface in a stack of monoclinic HfO₂(001) on amorphous SiO₂, at interface 1, monoclinic HfO₂(001) under amorphous SiO₂", "what_changes": "the bond", "about": "These values are gathered from the members' own records, and the series may have further members that aren't given here. A pair of members is compared in the methods that have both. The methods disagree on it if two put it in opposite orders, each by more than any stated margin, and it's otherwise too close to tell if one is within that margin. Signs are counted likewise. A percentage is null where the mean size is within the margin. Agreement between methods doesn't show that they're right.", "quantities": [{"quantity": "the barrier from the start, in eV", "methods_and_checks": ["Plane-wave PAW DFT, with waves that fade out about a cutoff of 510 eV and end at 561, the one k-point (¼, ¼, ¼) and 0.01 eV of Gaussian smearing. A learned potential proposed each route, and r²SCAN and HSE06 each relaxed its ends and its elastic band, unless a member's note says otherwise. The other hybrids are single points on HSE06's path, and the other functionals on r²SCAN's. Each member has its own lowest route, so the partner atoms can differ, as well as what the series changes. A route has a start and an end. Each is this route's own local minimum, with the reactants or the products side by side, and their lowest form can lie well under it. Against 10 measured activation energies of H₂'s reaction with dangling bonds and of the H's loss, with zero-point terms, HSE06 was 0.35 eV off on average (16% of their size). That missed our marks, but beat predicting no change between like cases. The others' mean misses were: HISS 0.36 eV (17%), r²SCAN 0.39 eV (18%). At the Si and Ge of a channel, its barriers counted from H₂ in the gas were on average 0.33 eV too low (21%), and its energies to free an H atom 0.48 eV too high (18%). Some of the measured barriers count from H₂ dissolved in the oxide, which could move that first error by 0.1 eV (6%) either way. Those are all in Si, SiGe, SiC or SiO₂, and no other material's, passivant's or step's energy was checked."], "members": [{"member": "one of the stack's own Hf–O bonds, at Hf47–O265, 0.3 Å into the monoclinic HfO₂ from interface 1, monoclinic HfO₂(001) under amorphous SiO₂", "note": "In HSE06 and r²SCAN no part of the molecule ends on the bond's own Hf47.", "HSE06": 0.33, "HISS": 0.34, "r²SCAN": 0.25, "r²SCAN+rVV10": 0.25, "RPBE": 0.29}, {"member": "one of the stack's own Si–O bonds, at Si171–O248, 0.6 Å into the amorphous SiO₂ from interface 1, monoclinic HfO₂(001) under amorphous SiO₂", "note": "In HSE06 and r²SCAN the step between the relaxed ends differs from its name, as O133–Si171 also forms. In HSE06 and r²SCAN the program warned that an end may lie above its minimum, which would make the barrier from it too low. In r²SCAN the path dips at least 0.07 eV under its end on that side of the top, so the barrier from that dip is higher.", "HSE06": 1.8, "HISS": 1.88, "r²SCAN": 1.63, "r²SCAN+rVV10": 1.6, "RPBE": 1.82}], "agreement": {"margin": 0.05, "all methods": {"on_each_member's_sign": {"agree": 2, "disagree": 0}, "on_each_pair's_order": {"agree": 1, "disagree": 0}}, "HISS against HSE06": {"on_each_member's_sign": {"agree": 2, "disagree": 0}, "on_each_pair's_order": {"agree": 1, "disagree": 0}, "mean_difference": 0.045, "mean_absolute_difference_as_percent_of_the_mean_size": 4.2, "mean_absolute_difference_in_changes_between_members_as_percent_of_their_mean_size": 4.8}, "r²SCAN against HSE06": {"on_each_member's_sign": {"agree": 2, "disagree": 0}, "on_each_pair's_order": {"agree": 1, "disagree": 0}, "mean_difference": -0.125, "mean_absolute_difference_as_percent_of_the_mean_size": 11.7, "mean_absolute_difference_in_changes_between_members_as_percent_of_their_mean_size": 6.1}, "r²SCAN+rVV10 against HSE06": {"on_each_member's_sign": {"agree": 2, "disagree": 0}, "on_each_pair's_order": {"agree": 1, "disagree": 0}, "mean_difference": -0.14, "mean_absolute_difference_as_percent_of_the_mean_size": 13.1, "mean_absolute_difference_in_changes_between_members_as_percent_of_their_mean_size": 8.2}, "RPBE against HSE06": {"on_each_member's_sign": {"agree": 2, "disagree": 0}, "on_each_pair's_order": {"agree": 1, "disagree": 0}, "mean_difference": -0.01, "mean_absolute_difference_as_percent_of_the_mean_size": 2.8, "mean_absolute_difference_in_changes_between_members_as_percent_of_their_mean_size": 4.1}}}, {"quantity": "the reverse barrier, in eV", "methods_and_checks": ["Plane-wave PAW DFT, with waves that fade out about a cutoff of 510 eV and end at 561, the one k-point (¼, ¼, ¼) and 0.01 eV of Gaussian smearing. A learned potential proposed each route, and r²SCAN and HSE06 each relaxed its ends and its elastic band, unless a member's note says otherwise. The other hybrids are single points on HSE06's path, and the other functionals on r²SCAN's. Each member has its own lowest route, so the partner atoms can differ, as well as what the series changes. A route has a start and an end. Each is this route's own local minimum, with the reactants or the products side by side, and their lowest form can lie well under it. Against 10 measured activation energies of H₂'s reaction with dangling bonds and of the H's loss, with zero-point terms, HSE06 was 0.35 eV off on average (16% of their size). That missed our marks, but beat predicting no change between like cases. The others' mean misses were: HISS 0.36 eV (17%), r²SCAN 0.39 eV (18%). At the Si and Ge of a channel, its barriers counted from H₂ in the gas were on average 0.33 eV too low (21%), and its energies to free an H atom 0.48 eV too high (18%). Some of the measured barriers count from H₂ dissolved in the oxide, which could move that first error by 0.1 eV (6%) either way. Those are all in Si, SiGe, SiC or SiO₂, and no other material's, passivant's or step's energy was checked."], "members": [{"member": "one of the stack's own Hf–O bonds, at Hf47–O265, 0.3 Å into the monoclinic HfO₂ from interface 1, monoclinic HfO₂(001) under amorphous SiO₂", "note": "In HSE06 and r²SCAN no part of the molecule ends on the bond's own Hf47.", "HSE06": 0.4, "HISS": 0.48, "r²SCAN": 0.37, "r²SCAN+rVV10": 0.37, "RPBE": 0.26}, {"member": "one of the stack's own Si–O bonds, at Si171–O248, 0.6 Å into the amorphous SiO₂ from interface 1, monoclinic HfO₂(001) under amorphous SiO₂", "note": "In HSE06 and r²SCAN the step between the relaxed ends differs from its name, as O133–Si171 also forms. In HSE06 and r²SCAN the program warned that an end may lie above its minimum, which would make the barrier from it too low. In r²SCAN the path dips at least 0.07 eV under its end on that side of the top, so the barrier from that dip is higher.", "HSE06": 1.07, "HISS": 1.12, "r²SCAN": 1.01, "r²SCAN+rVV10": 1.01, "RPBE": 1.08}], "agreement": {"margin": 0.05, "all methods": {"on_each_member's_sign": {"agree": 2, "disagree": 0}, "on_each_pair's_order": {"agree": 1, "disagree": 0}}, "HISS against HSE06": {"on_each_member's_sign": {"agree": 2, "disagree": 0}, "on_each_pair's_order": {"agree": 1, "disagree": 0}, "mean_difference": 0.065, "mean_absolute_difference_as_percent_of_the_mean_size": 8.8, "mean_absolute_difference_in_changes_between_members_as_percent_of_their_mean_size": 4.5}, "r²SCAN against HSE06": {"on_each_member's_sign": {"agree": 2, "disagree": 0}, "on_each_pair's_order": {"agree": 1, "disagree": 0}, "mean_difference": -0.045, "mean_absolute_difference_as_percent_of_the_mean_size": 6.1, "mean_absolute_difference_in_changes_between_members_as_percent_of_their_mean_size": 4.5}, "r²SCAN+rVV10 against HSE06": {"on_each_member's_sign": {"agree": 2, "disagree": 0}, "on_each_pair's_order": {"agree": 1, "disagree": 0}, "mean_difference": -0.045, "mean_absolute_difference_as_percent_of_the_mean_size": 6.1, "mean_absolute_difference_in_changes_between_members_as_percent_of_their_mean_size": 4.5}, "RPBE against HSE06": {"on_each_member's_sign": {"agree": 2, "disagree": 0}, "on_each_pair's_order": {"agree": 1, "disagree": 0}, "mean_difference": -0.065, "mean_absolute_difference_as_percent_of_the_mean_size": 10.2, "mean_absolute_difference_in_changes_between_members_as_percent_of_their_mean_size": 22.4}}}, {"quantity": "the reaction energy, in eV", "methods_and_checks": ["Plane-wave PAW DFT, with waves that fade out about a cutoff of 510 eV and end at 561, the one k-point (¼, ¼, ¼) and 0.01 eV of Gaussian smearing. A learned potential proposed each route, and r²SCAN and HSE06 each relaxed its ends and its elastic band, unless a member's note says otherwise. The other hybrids are single points on HSE06's path, and the other functionals on r²SCAN's. Each member has its own lowest route, so the partner atoms can differ, as well as what the series changes. A route has a start and an end. Each is this route's own local minimum, with the reactants or the products side by side, and their lowest form can lie well under it. Against 10 measured activation energies of H₂'s reaction with dangling bonds and of the H's loss, with zero-point terms, HSE06 was 0.35 eV off on average (16% of their size). That missed our marks, but beat predicting no change between like cases. The others' mean misses were: HISS 0.36 eV (17%), r²SCAN 0.39 eV (18%). At the Si and Ge of a channel, its barriers counted from H₂ in the gas were on average 0.33 eV too low (21%), and its energies to free an H atom 0.48 eV too high (18%). Some of the measured barriers count from H₂ dissolved in the oxide, which could move that first error by 0.1 eV (6%) either way. Those are all in Si, SiGe, SiC or SiO₂, and no other material's, passivant's or step's energy was checked."], "members": [{"member": "one of the stack's own Hf–O bonds, at Hf47–O265, 0.3 Å into the monoclinic HfO₂ from interface 1, monoclinic HfO₂(001) under amorphous SiO₂", "note": "In HSE06 and r²SCAN no part of the molecule ends on the bond's own Hf47.", "HSE06": -0.07, "HISS": -0.14, "r²SCAN": -0.12, "r²SCAN+rVV10": -0.12, "RPBE": 0.04}, {"member": "one of the stack's own Si–O bonds, at Si171–O248, 0.6 Å into the amorphous SiO₂ from interface 1, monoclinic HfO₂(001) under amorphous SiO₂", "note": "In HSE06 and r²SCAN the step between the relaxed ends differs from its name, as O133–Si171 also forms. In HSE06 and r²SCAN the program warned that an end may lie above its minimum, which would make the barrier from it too low. In r²SCAN the path dips at least 0.07 eV under its end on that side of the top, so the barrier from that dip is higher.", "HSE06": 0.72, "HISS": 0.77, "r²SCAN": 0.62, "r²SCAN+rVV10": 0.59, "RPBE": 0.73}], "agreement": {"margin": 0.05, "all methods": {"on_each_member's_sign": {"agree": 1, "disagree": 0, "too_close_to_tell": 1}, "on_each_pair's_order": {"agree": 1, "disagree": 0}}, "HISS against HSE06": {"on_each_member's_sign": {"agree": 2, "disagree": 0}, "on_each_pair's_order": {"agree": 1, "disagree": 0}, "mean_difference": -0.01, "mean_absolute_difference_as_percent_of_the_mean_size": 15.2, "mean_absolute_difference_in_changes_between_members_as_percent_of_their_mean_size": 15.2}, "r²SCAN against HSE06": {"on_each_member's_sign": {"agree": 2, "disagree": 0}, "on_each_pair's_order": {"agree": 1, "disagree": 0}, "mean_difference": -0.075, "mean_absolute_difference_as_percent_of_the_mean_size": 19.0, "mean_absolute_difference_in_changes_between_members_as_percent_of_their_mean_size": 6.3}, "r²SCAN+rVV10 against HSE06": {"on_each_member's_sign": {"agree": 2, "disagree": 0}, "on_each_pair's_order": {"agree": 1, "disagree": 0}, "mean_difference": -0.09, "mean_absolute_difference_as_percent_of_the_mean_size": 22.8, "mean_absolute_difference_in_changes_between_members_as_percent_of_their_mean_size": 10.1}, "RPBE against HSE06": {"on_each_member's_sign": {"agree": 1, "disagree": 0, "too_close_to_tell": 1}, "on_each_pair's_order": {"agree": 1, "disagree": 0}, "mean_difference": 0.06, "mean_absolute_difference_as_percent_of_the_mean_size": 15.2, "mean_absolute_difference_in_changes_between_members_as_percent_of_their_mean_size": 12.7}}}, {"quantity": "the top's height over the separated reactants, with the site neutral, any molecule in the gas and any carrier at the band edge of monoclinic HfO₂, in eV", "methods_and_checks": ["Plane-wave PAW DFT, with waves that fade out about a cutoff of 510 eV and end at 561, the one k-point (¼, ¼, ¼) and 0.01 eV of Gaussian smearing. A learned potential proposed each route, and r²SCAN and HSE06 each relaxed its ends and its elastic band, unless a member's note says otherwise. The other hybrids are single points on HSE06's path, and the other functionals on r²SCAN's. Each member has its own lowest route, so the partner atoms can differ, as well as what the series changes. A route has a start and an end. Each is this route's own local minimum, with the reactants or the products side by side, and their lowest form can lie well under it. Against 10 measured activation energies of H₂'s reaction with dangling bonds and of the H's loss, with zero-point terms, HSE06 was 0.35 eV off on average (16% of their size). That missed our marks, but beat predicting no change between like cases. The others' mean misses were: HISS 0.36 eV (17%), r²SCAN 0.39 eV (18%). At the Si and Ge of a channel, its barriers counted from H₂ in the gas were on average 0.33 eV too low (21%), and its energies to free an H atom 0.48 eV too high (18%). Some of the measured barriers count from H₂ dissolved in the oxide, which could move that first error by 0.1 eV (6%) either way. Those are all in Si, SiGe, SiC or SiO₂, and no other material's, passivant's or step's energy was checked."], "members": [{"member": "one of the stack's own Hf–O bonds, at Hf47–O265, 0.3 Å into the monoclinic HfO₂ from interface 1, monoclinic HfO₂(001) under amorphous SiO₂", "note": "In HSE06 and r²SCAN no part of the molecule ends on the bond's own Hf47.", "HSE06": 0.14, "HISS": 0.11, "r²SCAN": -0.15, "r²SCAN+rVV10": -0.33, "RPBE": 0.44}, {"member": "one of the stack's own Si–O bonds, at Si171–O248, 0.6 Å into the amorphous SiO₂ from interface 1, monoclinic HfO₂(001) under amorphous SiO₂", "note": "In HSE06 and r²SCAN the step between the relaxed ends differs from its name, as O133–Si171 also forms. In HSE06 and r²SCAN the program warned that an end may lie above its minimum, which would make the barrier from it too low. In r²SCAN the path dips at least 0.07 eV under its end on that side of the top, so the barrier from that dip is higher.", "HSE06": 1.51, "HISS": 1.57, "r²SCAN": 1.19, "r²SCAN+rVV10": 1.01, "RPBE": 1.74}], "agreement": {"margin": 0.05, "all methods": {"on_each_member's_sign": {"agree": 1, "disagree": 1}, "on_each_pair's_order": {"agree": 1, "disagree": 0}}, "HISS against HSE06": {"on_each_member's_sign": {"agree": 2, "disagree": 0}, "on_each_pair's_order": {"agree": 1, "disagree": 0}, "mean_difference": 0.015, "mean_absolute_difference_as_percent_of_the_mean_size": 5.5, "mean_absolute_difference_in_changes_between_members_as_percent_of_their_mean_size": 6.6}, "r²SCAN against HSE06": {"on_each_member's_sign": {"agree": 1, "disagree": 1}, "on_each_pair's_order": {"agree": 1, "disagree": 0}, "mean_difference": -0.305, "mean_absolute_difference_as_percent_of_the_mean_size": 37.0, "mean_absolute_difference_in_changes_between_members_as_percent_of_their_mean_size": 2.2}, "r²SCAN+rVV10 against HSE06": {"on_each_member's_sign": {"agree": 1, "disagree": 1}, "on_each_pair's_order": {"agree": 1, "disagree": 0}, "mean_difference": -0.485, "mean_absolute_difference_as_percent_of_the_mean_size": 58.8, "mean_absolute_difference_in_changes_between_members_as_percent_of_their_mean_size": 2.2}, "RPBE against HSE06": {"on_each_member's_sign": {"agree": 2, "disagree": 0}, "on_each_pair's_order": {"agree": 1, "disagree": 0}, "mean_difference": 0.265, "mean_absolute_difference_as_percent_of_the_mean_size": 32.1, "mean_absolute_difference_in_changes_between_members_as_percent_of_their_mean_size": 5.1}}}]}